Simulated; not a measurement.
{"series": "Mn in place of Al at the dislocations of AlSb", "what_changes": "the dislocation", "about": "These values are gathered from the members' own records, and the series may have further members that aren't given here. A pair of members is compared in the methods that have both. The methods disagree on it if two put it in opposite orders, each by more than any stated margin, and it's otherwise too close to tell if one is within that margin. Signs are counted likewise. A percentage is null where the mean size is within the margin. Agreement between methods doesn't show that they're right.", "quantities": [{"quantity": "the binding energy at the best place found, with the Fermi level at mid-gap unless a note says otherwise, in eV (positive for attraction)", "methods_and_checks": ["Plane-wave PAW DFT, on periodic arrays of dislocations 1 to 4 nm apart. r²SCAN relaxed the structures, and the other methods are single points. This kind of calculation missed its small check against measurements. In Si, r²SCAN binds neutral O 44% and neutral B 90% more strongly than measured, and neutral Au 53% more weakly, though measurements average over sites. A weaker check of sites, mostly against images of nitride alloys, passed with 9 of 10: in eight cases in GaN, AlN and diamond (four from one experiment) r²SCAN puts the solute on the observed side of the core, as its size alone would, and in GaN it picks the dislocation that gathers more Al, but not the one that gathers more Mg. Binding energies in other hosts, and the charge levels, are unchecked."], "members": [{"member": "30° Shockley partial (Al core)", "note": "Its charge is −1 at the core and −1 in the perfect crystal. Its record lists doubts.", "r²SCAN": 0.1}, {"member": "30° Shockley partial (Sb core)", "note": "Its charge is −1 at the core and −1 in the perfect crystal. Its record lists doubts.", "r²SCAN": 0.44, "HSE06": 0.47, "dielectric-dependent r²SCAN hybrid": 0.46}, {"member": "90° Shockley partial (Al core; double period)", "note": "Its charge is −1 at the core and −1 in the perfect crystal. Its record lists doubts.", "r²SCAN": 0.05, "HSE06": 0.08, "dielectric-dependent r²SCAN hybrid": 0.06}, {"member": "90° Shockley partial (Sb core; double period)", "note": "Its charge is −1 at the core and −1 in the perfect crystal. Its Fermi level is 40% of the way up the gap. Its record lists doubts.", "HSE06": 0.7}]}]}